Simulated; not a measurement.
{"material": "amorphous Sb₅₈Se₂₇S₁₅", "family": "infrared chalcogenide glasses", "design": {"base": "Sb", "second": "S", "second_percent": 15, "third": "Se", "third_percent": 27, "fourth": null, "fourth_percent": 0}, "nominal_atomic_percent": {"S": 15.0, "Sb": 58.0, "Se": 27.0}, "method": "One cell of this glass, which learned potentials quenched from the melt and DFT then relaxed. One cell's values scatter about the glass's. The melts were cooled under a load, which was chosen to bring six trial glasses near their measured densities. So fast a quench leaves more disorder than a real glass has, and the composition may really crystallise or unmix. VASP then calculated the cells in r²SCAN+rVV10 at one k-point, without spin. A cell counts as relaxed if no force is over 0.15 eV/Å. A learned potential proposes how the ions follow a strain or a field, and directions in which it slides are pinned. That can leave one cell's modulus a fifth too high. The moduli are Voigt's averages, an upper bound. Neighbours are counted within 0.4 Å of the sum of their covalent radii but not across four-membered rings, and their means are over the atoms. The mean bond length averages each kind of bond's median. The formation energy is from the elements' crystals and molecules, whose runs had their own cutoff and k-meshes, with no correction. The electrons' responses are plain r²SCAN's. The spectrum is of independent electrons on a finer mesh, with the empty bands raised by HSE06's shift. Tauc's line is fitted where α is 100,000 to 400,000 per cm. The index is at 1550 nm, from that spectrum alone. The index leaves out the defects' absorption, below the Tauc gap or under 0.25 eV in r²SCAN. A nearly gapless cell's index can be a fifth from the others'.", "check_against_measurements": {"summary": "Against measurements on chalcogenide films and glasses, this method's mean error, and its root-mean-square error in a change, were: density 3% low and 4% (32 cases, and 1 with no value); Young's modulus 14% low and 20% (32 cases); index 7% high and 11% (18 cases); dielectric constant κ 4% high and 24% (8 cases, and 2 with no value); Tauc gap 22% low and 29% (27 cases). Over amorphous materials of all sorts, they were 1% high and 2% for 50 bond lengths, and 1% high and 13% for 53 coordination numbers. Between like materials the Tauc gap did no better than predicting no change. There were too few cases to judge dielectric constant κ. No formation energy or thermal conductivity was compared.", "properties": {"density": {"bar": "met", "least_change_taken_as_resolved": "10%"}, "Young's modulus": {"bar": "missed, with an error in a change of 20%, against a bar of 13% and 44% for predicting no change", "least_change_taken_as_resolved": "22%"}, "refractive index": {"bar": "missed, with an error in a change of 11%, against a bar of 3.5% and 22% for predicting no change", "least_change_taken_as_resolved": "13%"}, "mean bond length": {"bar": "missed, with an error in a change of 2.7% among films, against a bar of 2% and 22% for predicting no change", "least_change_taken_as_resolved": "4%"}, "mean coordination number": {"bar": "missed, with an error in a change of 13% (15% among films), against a bar of 10% and 69% for predicting no change", "least_change_taken_as_resolved": "17%"}}, "failed": {"Tauc gap, between like materials": "an error in a change of 29%, against a bar of 9% and 24% for predicting no change"}}, "atoms_in_the_cell": {"S": 15, "Sb": 58, "Se": 27}, "density_g_per_cm3": 5.374, "youngs_modulus_gpa": 25.496, "mean_coordination": 2.76, "mean_bond_length_angstrom": 2.719, "formation_energy_ev_per_atom": -0.077, "bulk_modulus_gpa": 19.72, "shear_modulus_gpa": 9.925, "failures": [], "structure_from_the_learned_potential": {"cubic_cell_side_angstrom": 14.331, "positions_angstrom": {"S": [[5.943, 10.858, 13.041], [11.484, 1.243, 7.972], [7.219, 13.964, 11.58], [5.523, 8.216, 5.231], [6.312, 11.22, 4.764], [11.806, 12.16, 8.97], [6.076, 3.267, 13.35], [11.033, 3.696, 5.409], [3.732, 7.038, 13.026], [1.027, 10.519, 1.068], [8.73, 6.114, 6.466], [13.978, 12.669, 12.441], [10.116, 9.507, 0.594], [7.593, 3.578, 10.164], [10.571, 4.071, 2.199]], "Sb": [[10.051, 4.352, 7.538], [13.023, 14.309, 9.489], [8.744, 9.191, 4.571], [14.267, 12.45, 2.263], [10.321, 7.221, 1.506], [5.67, 2.814, 5.622], [12.001, 9.888, 10.645], [13.626, 2.629, 1.99], [0.38, 5.469, 13.969], [7.289, 1.374, 8.917], [9.477, 13.401, 5.288], [12.765, 9.364, 6.21], [14.111, 10.299, 13.127], [1.545, 0.667, 4.586], [12.961, 2.344, 6.33], [3.977, 3.251, 0.582], [7.208, 6.635, 8.345], [8.587, 10.72, 2.081], [13.546, 6.236, 3.526], [13.62, 12.115, 6.373], [7.029, 13.265, 3.682], [5.247, 0.071, 0.567], [9.56, 13.189, 10.133], [4.619, 9.804, 3.48], [11.117, 0.937, 11.475], [12.698, 4.647, 10.602], [9.987, 3.704, 14.153], [1.046, 11.479, 8.621], [7.42, 5.221, 0.349], [14.144, 8.884, 8.727], [1.52, 4.758, 2.519], [9.184, 2.134, 3.041], [7.782, 7.416, 12.812], [4.244, 13.705, 7.273], [7.427, 12.646, 13.763], [0.952, 1.399, 12.905], [3.156, 13.513, 13.144], [0.169, 5.027, 6.498], [9.996, 8.621, 8.975], [5.463, 6.785, 11.264], [5.322, 3.888, 11.028], [6.738, 9.435, 7.709], [10.571, 12.937, 2.632], [11.854, 13.375, 13.561], [3.419, 10.79, 14.139], [0.16, 6.785, 11.267], [9.781, 6.421, 10.908], [12.971, 0.628, 3.998], [6.33, 8.825, 1.249], [5.84, 12.104, 10.462], [4.644, 6.26, 0.821], [12.93, 3.217, 13.472], [0.581, 8.646, 4.313], [1.868, 7.604, 6.63], [3.11, 10.42, 6.912], [10.004, 11.435, 12.359], [1.938, 3.92, 8.506], [4.088, 6.242, 5.234]], "Se": [[6.776, 3.066, 3.051], [13.193, 7.23, 1.082], [2.058, 3.599, 4.854], [12.279, 11.022, 3.036], [10.915, 7.776, 3.981], [7.973, 9.865, 10.059], [9.804, 11.001, 6.166], [11.683, 7.62, 12.28], [2.345, 6.024, 9.936], [1.279, 1.108, 1.144], [2.48, 3.566, 12.801], [12.319, 5.854, 8.157], [6.633, 12.881, 7.92], [1.323, 12.132, 4.523], [4.9, 0.283, 4.844], [0.103, 2.812, 9.977], [4.765, 1.811, 8.306], [3.579, 13.453, 10.597], [5.139, 5.293, 7.547], [1.243, 0.751, 7.106], [4.445, 9.548, 8.971], [8.025, 2.193, 6.51], [7.707, 7.029, 2.57], [4.07, 12.534, 1.939], [1.923, 9.852, 11.869], [9.204, 1.318, 0.494], [2.846, 7.245, 2.498]]}}, "structure_relaxed_by_dft": {"cubic_cell_side_angstrom": 14.406, "positions_angstrom": {"S": [[6.045, 10.942, 13.039], [11.503, 1.099, 8.054], [7.342, 14.023, 11.498], [5.455, 8.249, 5.205], [6.506, 11.239, 4.68], [11.931, 12.15, 9.033], [6.089, 3.356, 13.339], [11.181, 3.676, 5.531], [3.774, 6.729, 13.089], [1.099, 10.572, 1.14], [8.862, 6.353, 6.462], [14.029, 12.601, 12.622], [10.163, 9.588, 0.56], [7.772, 3.584, 10.398], [10.565, 4.047, 2.259]], "Sb": [[10.286, 4.676, 7.58], [13.11, 14.344, 9.567], [8.792, 9.403, 4.511], [14.292, 12.503, 2.212], [10.392, 7.33, 1.533], [5.551, 3.024, 6.078], [12.125, 9.915, 10.74], [13.679, 2.525, 2.052], [0.405, 5.436, 14.128], [7.492, 1.538, 8.92], [9.482, 13.558, 5.303], [12.795, 9.302, 6.572], [14.358, 10.215, 13.334], [1.612, 0.661, 4.702], [13.05, 2.339, 6.559], [4.055, 2.945, 0.398], [7.25, 6.622, 8.329], [8.67, 10.896, 2.008], [13.522, 6.041, 3.618], [13.573, 12.104, 6.249], [6.914, 13.445, 3.774], [5.213, 0.111, 0.234], [9.651, 13.173, 10.065], [4.558, 9.828, 3.498], [11.153, 0.793, 11.545], [12.632, 4.475, 10.737], [10.075, 3.72, 14.279], [1.061, 11.721, 8.406], [7.331, 5.295, 0.414], [0.124, 9.003, 8.822], [1.372, 4.408, 2.77], [8.979, 2.185, 2.963], [7.798, 7.513, 12.9], [4.242, 13.575, 7.303], [7.548, 12.754, 13.673], [0.812, 1.258, 12.974], [3.113, 13.487, 13.008], [0.1, 5.189, 6.675], [10.189, 8.664, 9.003], [5.519, 6.954, 11.306], [5.435, 4.035, 10.999], [6.775, 9.448, 7.659], [10.569, 13.042, 2.647], [11.857, 13.307, 13.627], [3.66, 10.895, 14.231], [0.017, 6.656, 11.455], [9.856, 6.488, 11.035], [13.136, 0.677, 4.214], [6.229, 8.794, 1.267], [5.913, 12.152, 10.329], [4.656, 6.352, 0.918], [12.933, 3.307, 13.411], [0.354, 8.525, 4.387], [1.815, 7.563, 6.641], [3.233, 10.794, 6.738], [10.052, 11.396, 12.308], [1.874, 3.921, 8.59], [3.902, 6.35, 4.915]], "Se": [[6.678, 3.195, 2.978], [13.378, 7.162, 1.159], [2.048, 3.447, 5.128], [12.288, 11.176, 3.167], [11.002, 7.964, 3.953], [8.041, 9.888, 9.985], [9.918, 11.152, 6.141], [11.717, 7.69, 12.441], [2.275, 5.883, 10.178], [1.294, 1.052, 1.138], [2.553, 3.208, 12.69], [12.423, 6.276, 8.094], [6.718, 12.939, 7.913], [1.242, 12.133, 4.476], [4.939, 0.275, 4.996], [0.082, 2.725, 10.076], [4.949, 1.942, 8.493], [3.674, 13.597, 10.507], [5.116, 5.467, 7.457], [1.393, 0.515, 7.238], [4.467, 9.754, 8.855], [8.052, 2.545, 6.537], [7.761, 7.078, 2.555], [4.151, 12.835, 1.856], [2.092, 9.874, 12.036], [9.179, 1.345, 0.411], [2.674, 7.659, 2.892]]}}, "run_times": ["melt and quench on a learned NEP in LAMMPS, and an anneal on PET-MAD-S 1.6, 6 runs (100 atoms): 786 to 1,435 s each on 4 vCPUs (AMD EPYC, Intel Xeon).", "r²SCAN+rVV10 relaxation in VASP, 6 runs (100 atoms): 879 to 2,560 s each on 16 vCPUs (AMD EPYC, Intel Xeon).", "r²SCAN response to a field in VASP, with no result, 3 runs: 355 to 14,422 s each on 16 vCPUs (AMD EPYC).", "r²SCAN+rVV10 elastic constants in VASP, 6 runs (100 atoms): 825 to 1,695 s each on 16 vCPUs (AMD EPYC).", "HSE06 levels in VASP, 4 runs (100 atoms): 159 to 236 s each on 16 vCPUs (AMD EPYC, Intel Xeon).", "r²SCAN optical spectrum in VASP, 4 runs (100 atoms): 378 to 780 s each on 16 vCPUs (AMD EPYC, Intel Xeon).", "r²SCAN response to a field in VASP (100 atoms): 3,726 s on 16 vCPUs (Intel Xeon).", "r²SCAN+rVV10 force constants in VASP (100 atoms): 733 s on 16 vCPUs (Intel Xeon)."]}